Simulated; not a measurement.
{"formula": "MnIn2Br4", "space_group": "Fddd", "property": "magnetic ordering temperature, exchange couplings and magnons", "method": {"name": "r²SCAN+U+rVV10 (U = 1.7 eV on Mn) fit to collinear orders' energies, with a classical Monte Carlo", "program": "The DFT code and UppASD 6.0.2", "known_error": "On oxides and fluorides with a U it was mostly too low, and came within a quarter of the measured ordering temperature for 7 of 9 in our first test but only 1 of 11 in a second, where it gave 0.1 to 2 times the measured one, and it was far too high for a ferromagnetic iodide."}, "notes": ["These values belong to the calculated collinear order, which may well not be the real one, and another order would have others.", "The couplings are from the energies of collinear orders, with the relaxed crystal held. 11 runs were made, in cells of up to 28 atoms. The k-meshes have 12 to 27 points.", "The Curie–Weiss temperature is much rougher than an ordering temperature, and can have the wrong sign where couplings compete.", "With the same couplings, quantum spins S would have mean-field and Curie–Weiss temperatures (S + 1)/S times as large as these classical ones.", "With a U the couplings and magnons may still be too strong. Classical spins order too low, which can hide that in the temperature.", "The remaining notes are on the crystal's structure and ground state.", "In our tests on five chlorides and bromides, the gap in r²SCAN with a U was up to 1.5 eV too narrow.", "r²SCAN+U+rVV10 can choose the wrong magnetic order, or give one to a crystal that really has none."], "caution": "Some of these results are doubtful; see the notes after them.", "structure": {"origin_choice": 2, "cell": {"a": 8.78, "b": 12.785, "c": 17.982}, "sites": [["Mn", "8a", 0.125, 0.125, 0.125], ["In", "16f", 0.125, 0.4511, 0.125], ["Br", "32h", 0.0252, 0.2506, 0.4533]], "relaxed_in": "r²SCAN+U+rVV10 (U = 1.7 eV on Mn)", "starting_structure": "a calculated one from the Alexandria database"}, "values": {"neel_temperature_K": null}, "ground_state": {"method": "r²SCAN+U+rVV10", "program": "dft", "energy_above_hull_meV_per_atom": 94, "magnetic_order": "antiferromagnetic"}, "notes_on_the_results": {"notes": ["The fit is too poor for any of the figures below to be given as a value. Such a misfit comes from couplings of more than two spins, from orbitals that are filled differently in different orders, or from longer couplings than could be fitted.", "They are fitted to E = −Σ J e·e over pairs of unit vectors, so a positive J favours parallel spins. There are 4 couplings, out to 8.8 Å, which take in those of longer bonds. Of the couplings, 2 are too small to tell from none, and taken as none. The fit misses the energies by 0.12 meV per spin, where those energies span 1.1 meV per spin. The spins are Mn 5.0 μB, by the orders' net moments.", "The chief couplings in meV, each with the first atom's number of such neighbours and how their spins lie: Mn–Mn −0.14 (4 at 5.94 Å, half opposed), −0.17 (4 at 7.75 Å, opposed).", "All of one atom's couplings add up to: Mn +0.67 meV. In such a sum each counts as positive where it favours this order. In the model, parallel spins lie 0.96 meV per spin above this order, with the structure held.", "Cooled in UppASD, the model ends in a spiral or canted state, 0.03 meV per spin below this order. That gain is 8.2% of the cooled state's energy. In that state the Mn–Mn pairs at 5.94 Å that are parallel in this order have a mean cosine of −0.22, and the Mn–Mn pairs at 5.94 Å that are opposed in this order have a mean cosine of −0.22. The gain is under twice what the fit misses its own energies by, so it doesn't show which state is really lower.", "In a classical Monte Carlo (UppASD) the cooled state orders at 1.3 K, against 2.8 K in mean field. That state isn't the collinear order that was calculated. The Curie–Weiss temperature is −4.8 K for these classical spins."]}, "run_times": {"this_property": ["r²SCAN+U+rVV10 single point, 9 runs (28 atoms, 12 k-points, spin-polarised): 9 to 36 s each on 16 vCPUs (Intel Xeon), summing to 2.4 min.", "r²SCAN+U+rVV10 single point, 2 runs (14 atoms, 3×3×3 k-mesh, spin-polarised): 22 to 31 s each on 4 vCPUs (Intel Xeon).", "UppASD, classical Heisenberg Monte Carlo temperature scan with the model's ground state (4 spins and 16 couplings per cell, supercells of some thousands of spins): 19 s on 16 vCPUs (Intel Xeon).", "Together these used 47 vCPU-minutes."]}}